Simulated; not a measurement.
{"formula": "TaCo2Rh", "space_group": "P4/mmm", "property": "magnetic ordering temperature, exchange couplings and magnons", "method": {"name": "r²SCAN linear response, with a classical Monte Carlo", "program": "The DFT code and UppASD 6.0.2"}, "notes": ["The spins are turned slightly, with all the electrons free to relax, and the energy is mapped on E = −Σ J e·e over pairs of unit vectors, so a positive J favours parallel spins.", "The Curie–Weiss temperature is much rougher than an ordering temperature, and can have the wrong sign where couplings compete.", "A coupling's neighbours are the number of such pairs that an atom of its first site has, on average.", "The values leave out spin–orbit coupling.", "The remaining notes are on the crystal's structure and ground state.", "r²SCAN puts the magnetic metals Cr, Fe and Co too low in energy beside many of their compounds, so one that has been made can seem unstable, most of all where that element is among its competing phases.", "r²SCAN can give a metal moments that are too large, or that the real one lacks, and can choose the wrong order."], "caution": "Some of these results are doubtful; see the notes after them.", "values": {"curie_temperature_K": 390, "mean_field_temperature_K": 615, "curie_weiss_temperature_K": 615, "model_keeps_the_order": true, "magnon_bandwidth_meV": 617, "mean_spins_with_what_they_induce_μB": {"Co": 0.91}, "chief_couplings": [{"pair": "Co–Co", "distance_Å": 2.62, "neighbours": 4, "J_meV": 27.8}, {"pair": "Co–Co", "distance_Å": 3.7, "neighbours": 2, "J_meV": 18.5}, {"pair": "Co–Co", "distance_Å": 3.7, "neighbours": 2, "J_meV": -1.6}, {"pair": "Co–Co", "distance_Å": 3.78, "neighbours": 2, "J_meV": 7.7}, {"pair": "Co–Co", "distance_Å": 4.6, "neighbours": 8, "J_meV": 4.1}, {"pair": "Co–Co", "distance_Å": 5.23, "neighbours": 4, "J_meV": -2.5}, {"pair": "Co–Co", "distance_Å": 5.29, "neighbours": 4, "J_meV": -4.8}, {"pair": "Co–Co", "distance_Å": 5.29, "neighbours": 4, "J_meV": 1.1}]}, "structure": {"cell": {"a": 3.701, "c": 3.782}, "sites": [["Ta", "1a", 0, 0, 0], ["Co", "2e", 0, 0.5, 0.5], ["Rh", "1c", 0.5, 0.5, 0]], "relaxed_in": "r²SCAN", "starting_structure": "a calculated one from the Alexandria database"}, "ground_state": {"method": "r²SCAN", "program": "dft", "energy_above_hull_meV_per_atom": 27, "magnetic_order": "ferromagnetic"}, "notes_on_the_results": {"notes": ["In this calculation it is a metal. The moment on Ta (0.42 μB) counts as induced, and not as a spin. Induced moments are by Hirshfeld's partitioning.", "All of one atom's couplings add up to: Co +159 meV. The model fades them out between 12 and 24 Å, and each sum is of the faded ones, though the chief couplings are given whole.", "In the model this order is stable against every small turn, so no spiral, canting or other order lies lower.", "Moments this small change their size as they turn, which the model leaves out, so the temperatures may be wrong by a factor of two or more.", "The magnons are from linear spin-wave theory without anisotropy, and the stiffness D of ħω = Dq² is 227 meV Å². That is an exchange stiffness A of 3.2 pJ/m. But the long waves depend too much on distant couplings for that to be given as a value. The higher magnons would be broadened by the electrons' spin flips. The model holds these small moments at a fixed size, so its magnons may be far off.", "The response is on a k-mesh of 2,197 points, with a smearing of 0.1 eV.", "A metal's distant couplings converge slowly. In our test on 142 metals of up to 16 atoms, by the force theorem, a k-mesh 1.5 times as fine, with the couplings faded out by 36 Å, changed the mean-field temperature by a median 1%. It changed those stiffnesses and magnon speeds that we would give as values by a median 3%, and one in ten by over 14%, and it reversed the order's stability against small turns in 9 of the metals."]}, "run_times": {"this_property": ["r²SCAN single point (4 atoms, 250 k-points, spin-polarised, light settings): 5 s on 4 vCPUs (AMD EPYC).", "r²SCAN single point with exchange couplings (4 atoms, 13×13×13 k-mesh, spin-polarised): 7.0 min on 4 vCPUs (Intel Xeon).", "UppASD, classical Heisenberg Monte Carlo temperature scan with the model's ground state and spin waves (2 spins and 2,256 couplings per cell, supercells of some thousands of spins): 7.0 min on 4 vCPUs (AMD EPYC).", "Together these used 56 vCPU-minutes."]}}